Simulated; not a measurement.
{"material": "amorphous SiO₂/largely crystalline HfO₂ with an oxide layer of 50% Gd and 50% La", "family": "dipole layers between amorphous silica and largely crystalline hafnia", "design": {"dopant": "La", "codopant": "Gd", "share": 50}, "added_cations_1e14_per_cm2": {"Gd": 3.63, "La": 3.63}, "method": "Learned potentials made this structure. NEP89 quenched the two films, and PET-MAD relaxed them, and then, with every mass set to 25 u, melted the middle of the stack at 5000 K, held it at 3200 K for 4.5 ps, cooled it to 1400 K in 9 ps and then to 100 K, and relaxed it. r²SCAN in VASP at 420 eV (PAW, Γ point, dipole correction) then relaxed it for up to 12 steps, towards 0.12 eV/Å. Atoms tagged 0 stayed where the potentials put them, and those tagged 2 moved as one body. A threshold shift is the vacuum step of a blank, which is the same stack with a layer of HfO₂, less this stack's. The learned potential is poor for open 4f shells, so it melted Y in place of Gd, and only the DFT relaxation tells the two apart. There Gd is trivalent, with its 4f electrons held in the core, so their levels are left out of the gap. Our DFT code has no PAW file of Eu, Gd or Yb with 4f in the core, so VASP calculated these cells. The undoped ones are our DFT code's.", "check_against_measurements": "This method missed its check: for six elements, differences between mean shifts were 0.32 V off, where 0.25 was allowed and predicting no change gives 0.44. That supports a large change's direction, and not its size. The other quantities are unchecked. Measured with Gd alone, in other stacks: about −0.35 V from a cap of unknown dose, though +0.11 V without the gate's silicon overlayer (Caraveo-Frescas et al., Applied Physics Letters, 2012).", "limits": "There is no silicon channel, gate metal or fixed charge, and the layer was put at the interface by hand. The potentials have no explicit long-range electrostatics. PET-MAD's energies favour large dipoles more than r²SCAN's do, so it probably exaggerates differences between layers. The slab's free faces can set its gap. The melt's height is fixed by an assumed volume for each oxide, which the added thickness mostly repeats.", "note": "This is one small glass. Its step scatters from glass to glass by 0.6 to 1.2 V, depending on the layer, so only the mean of many is a prediction. A state's shares are of its weight inside VASP's PAW spheres, and another division would give other shares.", "zero_of_the_shifts": "The blank only adds HfO₂ to HfO₂, which should shift nothing, yet its vacuum step lies 0.26 ± 0.05 V from that of the stack with no layer, for an unknown cause. So the zero of these shifts is unsure by about that much, and those from the blank were mostly more negative than the measured ones.", "threshold_shift_of_all_cells_V": {"mean": -0.617, "standard_error": 0.077, "cells": 128, "mean_from_the_stack_with_no_layer": -0.352}, "r2SCAN": {"vacuum_step_hafnia_less_silica_eV": -0.561, "slab_gap_eV": 3.748, "highest_filled_state_shares": {"O": 0.9, "Si": 0.0, "Hf": 0.0, "La": 0.06, "Gd": 0.04}, "lowest_empty_state_shares": {"O": 0.57, "Si": 0.36, "Hf": 0.0, "La": 0.01, "Gd": 0.05}, "threshold_shift_V": -0.998, "largest_force_left_eV_per_angstrom": 0.127, "dopants": {"Gd": {"effective_coordination_number": 5.29, "oxygen_bond_angstrom": 2.253, "share_of_its_oxygens_on_Si": 0.52, "share_of_its_oxygens_on_Hf": 0.48}, "La": {"effective_coordination_number": 4.4, "oxygen_bond_angstrom": 2.342, "share_of_its_oxygens_on_Si": 0.74, "share_of_its_oxygens_on_Hf": 0.26}}, "Si_O_Si_bridges": 39, "oxygens_on_one_Si": 17, "O_O_bonds": 0}, "structure_from_the_learned_potentials": {"cell_angstrom": [10.5, 10.5, 29.0], "elements": "O O Si O O O O Si Si O O Si O O O Si O O Si Si Si O O Si O O O Si O O Si Si O O O O O Si Si O O O Si Si O O Si O O Si O O O O O O O O O Si O Si Si O O O O Si Si O O Si O Hf O Hf O Hf Hf O O Hf Hf O O O O Hf O O O O O O O Hf O Hf O Hf O Hf O O Hf O O Hf O O O Hf O Hf O O O O O Hf O O O Hf O O O O Hf Hf O Hf Hf Hf O O O Hf O O O O O Hf La O O O La O Gd O O La O O O Gd O Gd Gd La O O", "tags": "01110100010100111001001000001100110001001010111011101010000110101111011111221112112122221122211211111212211122222222111112111212122112122221122211111111111111111111", "positions_angstrom": [[2.293, 9.936, 7.085], [9.994, 0.766, 11.193], [6.991, 8.986, 11.191], [2.682, 7.93, 11.902], [10.026, 10.475, 7.29], [3.724, 5.916, 13.289], [7.614, 9.796, 5.981], [3.198, 8.731, 6.491], [0.568, 2.601, 8.558], [5.49, 2.527, 12.543], [9.346, 1.275, 5.193], [6.992, 2.306, 13.086], [1.461, 1.271, 8.566], [9.196, 4.045, 5.325], [6.877, 8.669, 12.713], [6.846, 6.477, 9.51], [8.996, 5.927, 13.446], [6.15, 9.936, 8.137], [1.002, 10.329, 7.984], [8.16, 5.05, 14.538], [3.392, 6.002, 7.367], [3.493, 7.612, 7.643], [9.337, 4.406, 15.557], [0.441, 7.893, 5.69], [5.853, 1.203, 6.175], [0.282, 7.858, 7.332], [1.754, 5.787, 7.433], [6.083, 5.442, 6.632], [8.631, 8.961, 10.767], [8.296, 0.465, 9.191], [0.398, 6.431, 8.142], [9.341, 2.633, 6.114], [7.825, 5.558, 10.251], [3.663, 3.252, 10.79], [2.081, 8.043, 5.418], [0.166, 2.857, 7.016], [4.703, 9.292, 6.009], [3.019, 4.327, 9.747], [6.062, 10.117, 6.52], [10.09, 9.16, 5.109], [3.038, 5.699, 10.592], [6.029, 2.026, 8.636], [0.228, 0.64, 14.808], [9.2, 10.286, 5.885], [0.383, 9.663, 9.428], [1.579, 3.721, 9.225], [3.048, 2.108, 15.062], [9.614, 5.577, 7.546], [3.394, 0.897, 11.865], [3.934, 2.361, 12.148], [9.725, 2.618, 9.484], [6.267, 6.156, 8.075], [7.534, 3.66, 13.879], [4.55, 5.86, 6.166], [9.814, 0.28, 16.118], [10.116, 6.56, 5.178], [7.469, 5.895, 5.859], [5.995, 3.833, 6.636], [8.076, 2.392, 7.094], [6.655, 0.553, 9.215], [6.299, 10.392, 10.658], [9.087, 5.544, 5.97], [9.397, 2.328, 11.086], [3.85, 4.76, 8.336], [3.963, 0.818, 15.034], [9.877, 1.823, 14.041], [6.348, 7.822, 10.163], [2.707, 6.336, 12.102], [6.465, 2.39, 7.118], [10.112, 3.581, 11.773], [0.302, 6.595, 9.69], [9.437, 10.19, 10.064], [6.417, 4.611, 20.195], [8.266, 0.766, 19.762], [4.705, 0.493, 21.881], [8.197, 1.754, 23.46], [4.637, 9.883, 18.146], [1.31, 5.929, 19.804], [2.992, 3.202, 18.373], [6.443, 2.906, 23.889], [8.199, 4.577, 18.326], [6.5, 8.573, 18.468], [9.943, 4.34, 22.358], [6.527, 2.591, 16.524], [4.704, 5.742, 21.876], [9.95, 0.464, 23.835], [1.193, 0.498, 21.877], [4.699, 7.002, 23.458], [0.655, 9.922, 13.876], [9.948, 9.891, 20.096], [9.952, 8.155, 23.887], [8.2, 8.47, 22.074], [4.702, 8.469, 22.069], [6.419, 9.835, 20.179], [2.96, 1.855, 19.952], [4.698, 1.755, 23.46], [4.733, 4.562, 18.169], [4.725, 5.96, 19.678], [8.085, 10.045, 18.185], [6.443, 3.294, 18.372], [4.841, 7.327, 18.096], [1.194, 1.755, 23.459], [1.762, 5.287, 15.236], [1.194, 3.222, 22.068], [1.196, 7.006, 23.454], [2.963, 9.837, 20.203], [9.988, 1.97, 20.215], [10.009, 3.335, 18.778], [6.453, 0.464, 23.832], [4.696, 3.216, 22.066], [2.946, 5.713, 23.82], [9.95, 9.592, 22.361], [8.192, 5.748, 21.877], [2.945, 4.336, 22.355], [8.194, 3.221, 22.07], [1.188, 5.746, 21.874], [1.142, 2.168, 18.251], [2.952, 4.558, 20.119], [2.962, 7.121, 19.815], [9.859, 9.008, 17.907], [1.137, 4.691, 18.18], [2.947, 8.152, 23.886], [4.648, 1.966, 18.139], [4.673, 0.68, 19.759], [9.953, 4.858, 20.236], [6.447, 5.713, 23.833], [0.397, 7.302, 18.722], [6.447, 8.154, 23.891], [3.029, 8.502, 18.316], [6.452, 9.588, 22.363], [8.205, 0.497, 21.879], [1.24, 0.65, 19.728], [8.042, 5.958, 19.763], [6.445, 4.339, 22.36], [6.506, 1.866, 19.82], [9.944, 2.906, 23.887], [2.947, 0.463, 23.828], [8.198, 7.002, 23.462], [2.946, 2.904, 23.885], [2.478, 7.363, 16.794], [1.311, 9.799, 18.156], [1.199, 8.472, 22.064], [9.943, 5.714, 23.83], [2.95, 9.588, 22.361], [0.739, 3.878, 13.852], [6.489, 9.035, 16.372], [9.76, 7.991, 16.214], [7.887, 2.192, 11.683], [1.794, 9.882, 11.925], [3.105, 2.883, 13.545], [9.79, 5.741, 11.364], [8.312, 7.541, 18.521], [1.203, 5.757, 12.416], [3.916, 5.764, 15.516], [7.077, 1.157, 14.235], [1.501, 1.641, 15.222], [3.277, 3.233, 16.214], [8.506, 2.184, 15.754], [6.378, 7.113, 20.032], [0.519, 6.272, 16.59], [5.584, 0.597, 16.274], [7.867, 8.224, 14.764], [7.069, 6.017, 15.21], [8.552, 2.122, 18.112]]}, "structure_after_r2SCAN": {"cell_angstrom": [10.5, 10.5, 29.0], "elements": "O O Si O O O O Si Si O O Si O O O Si O O Si Si Si O O Si O O O Si O O Si Si O O O O O Si Si O O O Si Si O O Si O O Si O O O O O O O O O Si O Si Si O O O O Si Si O O Si O Hf O Hf O Hf Hf O O Hf Hf O O O O Hf O O O O O O O Hf O Hf O Hf O Hf O O Hf O O Hf O O O Hf O Hf O O O O O Hf O O O Hf O O O O Hf Hf O Hf Hf Hf O O O Hf O O O O O Hf La O O O La O Gd O O La O O O Gd O Gd Gd La O O", "tags": "01110100010100111001001000001100110001001010111011101010000110101111011111221112112122221122211211111212211122222222111112111212122112122221122211111111111111111111", "positions_angstrom": [[2.293, 9.936, 7.085], [10.067, 0.771, 11.159], [6.957, 9.003, 11.17], [2.705, 7.983, 11.75], [10.026, 10.475, 7.29], [3.889, 6.003, 13.08], [7.614, 9.796, 5.981], [3.198, 8.731, 6.491], [0.568, 2.601, 8.558], [5.578, 2.617, 12.443], [9.346, 1.275, 5.193], [7.074, 2.38, 12.968], [1.461, 1.271, 8.566], [9.196, 4.045, 5.325], [6.742, 8.655, 12.669], [6.826, 6.451, 9.522], [9.004, 6.1, 13.43], [6.15, 9.936, 8.137], [1.002, 10.329, 7.984], [8.215, 5.097, 14.458], [3.392, 6.002, 7.367], [3.493, 7.612, 7.643], [9.445, 4.45, 15.399], [0.441, 7.893, 5.69], [5.853, 1.203, 6.175], [0.282, 7.858, 7.332], [1.754, 5.787, 7.433], [6.083, 5.442, 6.632], [8.622, 9.003, 10.835], [8.305, 0.441, 9.183], [0.398, 6.431, 8.142], [9.341, 2.633, 6.114], [7.785, 5.51, 10.264], [3.743, 3.284, 10.683], [2.081, 8.043, 5.418], [0.166, 2.857, 7.016], [4.703, 9.292, 6.009], [3.013, 4.339, 9.71], [6.062, 10.117, 6.52], [10.09, 9.16, 5.109], [2.999, 5.731, 10.5], [6.029, 2.026, 8.636], [0.459, 0.696, 14.694], [9.2, 10.286, 5.885], [0.377, 9.645, 9.41], [1.573, 3.723, 9.213], [3.208, 2.193, 14.889], [9.614, 5.577, 7.546], [3.611, 0.894, 11.665], [4.047, 2.377, 12.002], [9.73, 2.626, 9.471], [6.267, 6.156, 8.075], [7.664, 3.742, 13.688], [4.55, 5.86, 6.166], [10.062, 0.384, 16.028], [10.116, 6.56, 5.178], [7.469, 5.895, 5.859], [5.995, 3.833, 6.636], [8.076, 2.392, 7.094], [6.664, 0.56, 9.208], [6.291, 10.418, 10.65], [9.087, 5.544, 5.97], [9.48, 2.334, 11.08], [3.85, 4.76, 8.336], [4.131, 0.912, 14.832], [10.081, 1.819, 13.876], [6.395, 7.844, 10.105], [2.755, 6.398, 12.0], [6.465, 2.39, 7.118], [10.205, 3.587, 11.76], [0.292, 6.63, 9.68], [9.444, 10.188, 10.075], [6.57, 4.912, 19.891], [8.43, 1.087, 19.472], [4.881, 0.823, 21.568], [8.373, 2.085, 23.146], [4.821, 10.161, 17.913], [1.498, 6.242, 19.511], [3.161, 3.486, 18.107], [6.619, 3.236, 23.575], [8.358, 4.886, 18.054], [6.674, 8.846, 18.251], [10.119, 4.671, 22.044], [6.693, 2.857, 16.269], [4.881, 6.073, 21.562], [10.126, 0.794, 23.521], [1.37, 0.828, 21.563], [4.875, 7.332, 23.144], [0.931, 9.964, 13.811], [10.107, 10.22, 19.766], [10.129, 8.486, 23.573], [8.377, 8.801, 21.76], [4.878, 8.8, 21.755], [6.598, 10.15, 19.909], [3.118, 2.157, 19.659], [4.874, 2.085, 23.146], [4.881, 4.863, 17.848], [4.89, 6.252, 19.381], [8.192, 10.38, 17.879], [6.608, 3.589, 18.09], [5.01, 7.616, 17.847], [1.371, 2.086, 23.145], [2.011, 5.444, 15.065], [1.37, 3.552, 21.754], [1.372, 7.336, 23.14], [3.138, 10.155, 19.915], [10.167, 2.296, 19.92], [10.186, 3.66, 18.495], [6.63, 0.795, 23.518], [4.873, 3.547, 21.752], [3.123, 6.043, 23.506], [10.126, 9.923, 22.047], [8.369, 6.078, 21.563], [3.122, 4.666, 22.041], [8.371, 3.551, 21.756], [1.365, 6.076, 21.56], [1.304, 2.483, 17.968], [3.136, 4.87, 19.83], [3.142, 7.42, 19.532], [10.01, 9.333, 17.634], [1.339, 5.0, 17.907], [3.123, 8.483, 23.572], [4.834, 2.277, 17.909], [4.849, 0.989, 19.485], [10.134, 5.183, 19.929], [6.624, 6.043, 23.52], [0.637, 7.636, 18.43], [6.623, 8.485, 23.577], [3.203, 8.811, 18.062], [6.629, 9.918, 22.049], [8.381, 0.828, 21.565], [1.41, 0.968, 19.424], [8.209, 6.252, 19.479], [6.622, 4.67, 22.046], [6.683, 2.17, 19.54], [10.121, 3.237, 23.573], [3.123, 0.794, 23.514], [8.375, 7.333, 23.148], [3.122, 3.235, 23.572], [2.717, 7.7, 16.489], [1.504, 10.097, 17.893], [1.376, 8.803, 21.75], [10.12, 6.044, 23.516], [3.126, 9.919, 22.047], [0.916, 3.96, 13.831], [6.637, 9.164, 16.17], [9.832, 8.226, 15.993], [7.949, 2.202, 11.581], [1.932, 9.967, 11.787], [3.163, 2.889, 13.343], [9.794, 5.738, 11.357], [8.518, 7.887, 18.347], [1.263, 5.821, 12.385], [4.186, 5.987, 15.323], [7.202, 1.228, 14.103], [1.677, 1.73, 15.14], [3.46, 3.369, 15.97], [8.687, 2.241, 15.597], [6.544, 7.394, 19.754], [0.784, 6.626, 16.309], [5.79, 0.778, 16.064], [7.921, 8.219, 14.603], [7.052, 5.987, 15.134], [8.716, 2.439, 17.881]]}, "run_times": ["melt and quench of 2 cells with the learned potential PET-MAD, 64 runs (164 atoms): 2,233 to 5,214 s each on 4 vCPUs (AMD EPYC, Intel Xeon).", "r²SCAN relaxation in VASP, 128 runs (164 atoms): 1,324 to 6,794 s each on 16 vCPUs (AMD EPYC, Intel Xeon).", "HSE06 single point in VASP, 4 runs (164 atoms): 1,535 to 2,508 s each on 16 vCPUs (AMD EPYC)."]}